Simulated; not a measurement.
{"formula": "K2TiTeS2", "space_group": "Cmcm", "property": "Bader charges", "method": {"name": "r²SCAN+rVV10, with Bader's analysis of the density", "program": "our DFT code", "known_error": "In our tests on over 100 crystals, our DFT code's and VASP's mean charges of an element differed by 0.01 e in the median, and by about 0.3 e at most, in perchlorates, where our DFT code's match a calculation with all the electrons."}, "notes": ["A Bader charge is not an oxidation state: in a salt it's usually smaller, and in an alloy it also counts how the atoms share the space.", "Our own script averages the atoms' charges, and gives any maximum of the density on a bond between two like atoms of a non-metal or metalloid to those atoms.", "The values leave out spin–orbit coupling.", "The remaining notes are on the crystal's structure and ground state.", "Without spin–orbit coupling, a narrow gap in r²SCAN+rVV10 of a compound of Sb, Te, Hg or Tl can be too wide as well as too narrow."], "structure": {"cell": {"a": 11.417, "b": 9.131, "c": 6.497}, "sites": [["K", "8g", 0.1687, 0.1876, 0.25], ["Ti", "4c", 0, 0.5703, 0.25], ["Te", "4c", 0, 0.8532, 0.25], ["S", "8e", 0.3577, 0, 0]], "relaxed_in": "r²SCAN+rVV10", "starting_structure": "a calculated one, made by putting other elements into a structure from the Materials Project or the Crystallography Open Database and relaxing it with the learned potential PET-OMat"}, "values": {"mean_charges_e": {"K": 0.82, "Ti": 1.74, "Te": -1.07, "S": -1.16}, "mean_basin_volumes_Å3": {"K": 21.9, "Ti": 10.1, "Te": 53.3, "S": 31.1}}, "ground_state": {"method": "r²SCAN+rVV10", "program": "our DFT code", "energy_above_hull_meV_per_atom": 0, "magnetic_order": "none"}, "run_times": {"this_property": ["Our DFT code, r²SCAN+rVV10 single point with Bader charges (12 atoms, 120 k-points): 38 s on 4 vCPUs (Intel Xeon)."]}}